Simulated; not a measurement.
{"formula": "Mo2O4(P2O7)", "space_group": "Pnma", "property": "phonon spectrum", "method": {"name": "harmonic phonons by finite displacements in r²SCAN", "program": "Our DFT code for the forces and phonopy 4.13 for the interpolation, with our own scripts for the force constants and sums", "known_error": "In our tests of r²SCAN, 11 of 136 crystals with a measured structure had an imaginary mode, and in 7 crystals whose lowest mode was at 20i to 73i cm⁻¹, VASP's lay within 9 cm⁻¹ of it."}, "notes": ["The LO–TO splitting is from Born charges and ε∞ found by perturbation theory in our DFT code with r²SCAN.", "The optical frequencies at Γ are without the shift of the longitudinal modes.", "The zone's boundary is listed only where a wave doubles the cell.", "A negative frequency is an imaginary one.", "Wavevectors q are in the reciprocal axes of the conventional cell.", "The remaining notes are on the crystal's structure and ground state.", "A real form can lie above another if it is made at high pressure or temperature. DFT can also misrank two forms, as r²SCAN puts rutile above anatase, and hcp Co above bcc.", "In a wide-gap oxide of Ti, V, Nb, Ta, Mo or W, the gap in r²SCAN is typically 0 to 15% below the measured edge of absorption, by our tests."], "caution": "Some of these results are doubtful; see the notes after them.", "values": {"has_imaginary_modes": null, "highest_frequency_cm-1": 1310, "optical_frequencies_at_gamma_cm-1": [12, 26, 41, 48, 48, 49, 49, 52, 67, 68, 68, 73, 87, 89, 90, 90, 91, 93, 103, 105, 108, 109, 114, 117, 118, 119, 123, 124, 127, 134, 142, 145, 151, 155, 176, 177, 190, 190, 191, 193, 197, 206, 209, 209, 211, 221, 223, 224, 224, 224, 226, 229, 235, 236, 239, 241, 245, 266, 267, 269, 269, 270, 271, 272, 273, 290, 292, 298, 300, 304, 309, 313, 315, 325, 328, 329, 330, 335, 337, 339, 342, 343, 346, 348, 352, 357, 357, 357, 357, 379, 385, 388, 389, 397, 398, 400, 402, 402, 402, 404, 405, 409, 410, 413, 419, 439, 439, 441, 443, 492, 495, 509, 524, 544, 547, 552, 552, 565, 575, 575, 576, 579, 582, 584, 586, 613, 616, 616, 618, 738, 738, 743, 746, 846, 850, 853, 866, 906, 912, 917, 935, 994, 999, 1003, 1017, 1020, 1022, 1022, 1022, 1023, 1024, 1025, 1029, 1032, 1032, 1032, 1033, 1038, 1048, 1068, 1079, 1116, 1117, 1122, 1122, 1140, 1142, 1146, 1148, 1158, 1164, 1167, 1175, 1238, 1266, 1268, 1276], "highest_longitudinal_frequency_at_gamma_cm-1": 1310, "frequencies_at_zone_boundary_cm-1": {"q = (1/2, 0, 0)": [-7, -7, 34, 34, 38, 38, 40, 40, 50, 50, 55, 55, 69, 69, 73, 73, 91, 91, 95, 95, 96, 96, 107, 107, 112, 112, 115, 115, 120, 120, 128, 128, 136, 136, 150, 150, 163, 163, 186, 186, 190, 190, 202, 202, 205, 205, 213, 213, 218, 218, 225, 225, 228, 228, 229, 229, 238, 238, 248, 248, 268, 268, 269, 269, 271, 271, 272, 272, 289, 289, 303, 303, 305, 305, 312, 312, 327, 327, 331, 331, 337, 337, 341, 341, 344, 344, 350, 350, 356, 356, 358, 358, 384, 384, 392, 392, 398, 398, 400, 400, 403, 403, 403, 403, 409, 409, 416, 416, 439, 439, 442, 442, 494, 494, 527, 527, 546, 546, 552, 552, 575, 575, 576, 576, 582, 582, 585, 585, 615, 615, 617, 617, 738, 738, 744, 744, 846, 846, 880, 880, 912, 912, 934, 934, 998, 998, 1006, 1006, 1022, 1022, 1022, 1022, 1023, 1023, 1032, 1032, 1033, 1033, 1034, 1034, 1047, 1047, 1081, 1081, 1117, 1117, 1122, 1122, 1141, 1141, 1147, 1147, 1166, 1166, 1174, 1174, 1245, 1245, 1293, 1293], "q = (0, 0, 1/2)": [14, 14, 34, 34, 34, 34, 43, 43, 50, 50, 64, 64, 72, 72, 80, 80, 88, 88, 98, 98, 98, 98, 104, 104, 106, 106, 116, 116, 121, 121, 126, 126, 134, 134, 152, 152, 164, 164, 190, 190, 193, 193, 202, 202, 204, 204, 209, 209, 220, 220, 223, 223, 227, 227, 232, 232, 233, 233, 244, 244, 268, 268, 269, 269, 271, 271, 272, 272, 296, 296, 302, 302, 303, 303, 313, 313, 327, 327, 329, 329, 339, 339, 342, 342, 343, 343, 349, 349, 356, 356, 360, 360, 382, 382, 389, 389, 398, 398, 400, 400, 403, 403, 405, 405, 409, 409, 417, 417, 439, 439, 442, 442, 493, 493, 517, 517, 545, 545, 553, 553, 569, 569, 576, 576, 584, 584, 585, 585, 615, 615, 618, 618, 738, 738, 745, 745, 849, 849, 878, 878, 911, 911, 927, 927, 997, 997, 1019, 1019, 1022, 1022, 1023, 1023, 1023, 1023, 1032, 1032, 1032, 1032, 1034, 1034, 1044, 1044, 1078, 1078, 1118, 1118, 1123, 1123, 1140, 1140, 1149, 1149, 1162, 1162, 1169, 1169, 1247, 1247, 1299, 1299], "q = (1/2, 0, 1/2)": [19, 19, 23, 23, 35, 35, 44, 44, 53, 53, 64, 64, 69, 69, 86, 86, 87, 87, 92, 92, 96, 96, 104, 104, 106, 106, 117, 117, 122, 122, 125, 125, 143, 143, 145, 145, 165, 165, 188, 188, 195, 195, 199, 199, 201, 201, 210, 210, 222, 222, 224, 224, 227, 227, 230, 230, 238, 238, 240, 240, 268, 268, 270, 270, 270, 270, 272, 272, 297, 297, 303, 303, 308, 308, 308, 308, 327, 327, 329, 329, 333, 333, 343, 343, 347, 347, 348, 348, 358, 358, 359, 359, 384, 384, 390, 390, 398, 398, 400, 400, 402, 402, 402, 402, 410, 410, 416, 416, 438, 438, 442, 442, 493, 493, 518, 518, 545, 545, 552, 552, 571, 571, 576, 576, 582, 582, 584, 584, 616, 616, 618, 618, 738, 738, 745, 745, 848, 848, 875, 875, 918, 918, 923, 923, 1001, 1001, 1008, 1008, 1022, 1022, 1023, 1023, 1024, 1024, 1032, 1032, 1032, 1032, 1034, 1034, 1046, 1046, 1079, 1079, 1117, 1117, 1123, 1123, 1140, 1140, 1148, 1148, 1165, 1165, 1168, 1168, 1246, 1246, 1299, 1299], "q = (0, 1/2, 0)": [53, 53, 54, 54, 63, 63, 66, 66, 75, 75, 77, 77, 93, 93, 95, 95, 108, 108, 109, 109, 117, 117, 121, 121, 124, 124, 136, 136, 149, 149, 152, 152, 168, 168, 170, 170, 190, 190, 190, 190, 198, 198, 203, 203, 207, 207, 212, 212, 220, 220, 222, 222, 229, 229, 231, 231, 242, 242, 244, 244, 266, 266, 267, 267, 271, 271, 272, 272, 296, 296, 300, 300, 316, 316, 321, 321, 325, 325, 327, 327, 339, 339, 343, 343, 370, 370, 370, 370, 374, 374, 375, 375, 380, 380, 382, 382, 386, 386, 394, 394, 395, 395, 400, 400, 429, 429, 433, 433, 448, 448, 450, 450, 498, 498, 499, 499, 536, 536, 537, 537, 557, 557, 559, 559, 591, 591, 601, 601, 623, 623, 628, 628, 743, 743, 744, 744, 843, 843, 848, 848, 906, 906, 917, 917, 974, 974, 975, 975, 1009, 1009, 1010, 1010, 1024, 1024, 1025, 1025, 1087, 1087, 1087, 1087, 1104, 1104, 1107, 1107, 1126, 1126, 1130, 1130, 1146, 1146, 1153, 1153, 1198, 1198, 1203, 1203, 1242, 1242, 1257, 1257], "q = (1/2, 1/2, 0)": [54, 54, 54, 54, 68, 68, 68, 68, 73, 73, 73, 73, 95, 95, 95, 95, 105, 105, 105, 105, 116, 116, 116, 116, 135, 135, 135, 135, 151, 151, 151, 151, 169, 169, 169, 169, 190, 190, 190, 190, 200, 200, 200, 200, 209, 209, 209, 209, 220, 220, 220, 220, 231, 231, 231, 231, 243, 243, 243, 243, 266, 266, 266, 266, 273, 273, 273, 273, 296, 296, 296, 296, 320, 320, 320, 320, 324, 324, 324, 324, 342, 342, 342, 342, 370, 370, 370, 370, 377, 377, 377, 377, 379, 379, 379, 379, 389, 389, 389, 389, 397, 397, 397, 397, 431, 431, 431, 431, 449, 449, 449, 449, 499, 499, 499, 499, 537, 537, 537, 537, 558, 558, 558, 558, 596, 596, 596, 596, 626, 626, 626, 626, 743, 743, 743, 743, 846, 846, 846, 846, 911, 911, 911, 911, 974, 974, 974, 974, 1010, 1010, 1010, 1010, 1025, 1025, 1025, 1025, 1087, 1087, 1087, 1087, 1105, 1105, 1105, 1105, 1129, 1129, 1129, 1129, 1148, 1148, 1148, 1148, 1200, 1200, 1200, 1200, 1249, 1249, 1249, 1249], "q = (0, 1/2, 1/2)": [55, 55, 57, 57, 66, 66, 71, 71, 78, 78, 78, 78, 88, 88, 99, 99, 108, 108, 113, 113, 113, 113, 116, 116, 126, 126, 135, 135, 142, 142, 156, 156, 168, 168, 170, 170, 188, 188, 190, 190, 196, 196, 201, 201, 207, 207, 212, 212, 221, 221, 222, 222, 230, 230, 234, 234, 240, 240, 243, 243, 266, 266, 270, 270, 270, 270, 275, 275, 294, 294, 301, 301, 318, 318, 320, 320, 324, 324, 326, 326, 338, 338, 343, 343, 370, 370, 371, 371, 374, 374, 376, 376, 379, 379, 384, 384, 387, 387, 389, 389, 397, 397, 398, 398, 429, 429, 434, 434, 447, 447, 448, 448, 497, 497, 500, 500, 536, 536, 537, 537, 557, 557, 557, 557, 591, 591, 603, 603, 622, 622, 628, 628, 743, 743, 744, 744, 846, 846, 848, 848, 906, 906, 917, 917, 974, 974, 975, 975, 1009, 1009, 1010, 1010, 1024, 1024, 1026, 1026, 1086, 1086, 1087, 1087, 1104, 1104, 1112, 1112, 1125, 1125, 1126, 1126, 1144, 1144, 1153, 1153, 1197, 1197, 1197, 1197, 1243, 1243, 1261, 1261], "q = (1/2, 1/2, 1/2)": [57, 57, 57, 57, 67, 67, 67, 67, 77, 77, 77, 77, 95, 95, 95, 95, 108, 108, 108, 108, 115, 115, 115, 115, 131, 131, 131, 131, 150, 150, 150, 150, 169, 169, 169, 169, 189, 189, 189, 189, 200, 200, 200, 200, 210, 210, 210, 210, 220, 220, 220, 220, 231, 231, 231, 231, 242, 242, 242, 242, 267, 267, 267, 267, 273, 273, 273, 273, 297, 297, 297, 297, 320, 320, 320, 320, 325, 325, 325, 325, 341, 341, 341, 341, 370, 370, 370, 370, 376, 376, 376, 376, 379, 379, 379, 379, 390, 390, 390, 390, 397, 397, 397, 397, 431, 431, 431, 431, 448, 448, 448, 448, 499, 499, 499, 499, 537, 537, 537, 537, 557, 557, 557, 557, 597, 597, 597, 597, 626, 626, 626, 626, 743, 743, 743, 743, 846, 846, 846, 846, 912, 912, 912, 912, 975, 975, 975, 975, 1010, 1010, 1010, 1010, 1025, 1025, 1025, 1025, 1086, 1086, 1086, 1086, 1108, 1108, 1108, 1108, 1126, 1126, 1126, 1126, 1148, 1148, 1148, 1148, 1197, 1197, 1197, 1197, 1252, 1252, 1252, 1252]}, "dispersion_cm-1": {"(ζ, 0, 0)": {"ζ = 0": [0, 0, 0, 12, 26, 41, 48, 48, 49, 49, 54, 67, 68, 68, 73, 87, 89, "…", 1175, 1238, 1266, 1268, 1304], "ζ = 1/4*": [-4, -3, 19, 22, 32, 43, 44, 46, 48, 50, 51, 65, 68, 68, 72, "…", 1174, 1239, 1254, 1280, 1301], "ζ = 5/12*": [-8, -6, 30, 32, 36, 39, 41, 43, 48, 51, 52, 59, 69, 70, 71, "…", 1174, 1243, 1247, 1289, 1296], "ζ = 1/2": [-7, -7, 34, 34, 38, 38, 40, 40, 50, 50, 55, 55, 69, 69, 73, 73, 91, 91, 95, 95, 96, 96, 107, 107, 112, 112, 115, 115, 120, 120, "…", 1147, 1147, 1166, 1166, 1174, 1174, 1245, 1245, 1293, 1293]}, "(0, ζ, 0)": {"ζ = 0": [0, 0, 0, 12, 26, 41, 48, 48, 49, 49, 52, 67, 68, 68, 73, 87, 89, "…", 1222, 1238, 1266, 1268, 1276], "ζ = 1/24*": [-4, 5, 16, 18, 29, 41, 48, 48, 50, 52, 52, 67, 69, 70, 74, "…", 1222, 1238, 1265, 1267, 1275], "ζ = 1/4*": [34, 35, 42, 47, 49, 50, 54, 62, 63, 63, 76, 85, 87, 87, 88, "…", 1218, 1244, 1256, 1256, 1269], "ζ = 1/2": [53, 53, 54, 54, 63, 63, 66, 66, 75, 75, 77, 77, 93, 93, 95, 95, 108, 108, 109, 109, 117, 117, 121, 121, 124, 124, 136, 136, 149, 149, "…", 1153, 1153, 1198, 1198, 1203, 1203, 1242, 1242, 1257, 1257]}, "(0, 0, ζ)": {"ζ = 0": [0, 0, 0, 12, 26, 41, 48, 48, 49, 49, 52, 67, 68, 69, 73, 87, 89, "…", 1175, 1238, 1268, 1276, 1310], "ζ = 5/24*": [-10, 16, 19, 24, 24, 38, 44, 48, 50, 51, 57, 69, 69, 72, 73, "…", 1174, 1240, 1259, 1285, 1308], "ζ = 1/4": [-8, 21, 23, 24, 26, 38, 42, 48, 50, 51, 59, 68, 69, 73, 73, "…", 1173, 1240, 1257, 1287, 1307], "ζ = 1/2": [14, 14, 34, 34, 34, 34, 43, 43, 50, 50, 64, 64, 72, 72, 80, 80, 88, 88, 98, 98, 98, 98, 104, 104, 106, 106, 116, 116, 121, 121, "…", 1149, 1149, 1162, 1162, 1169, 1169, 1247, 1247, 1299, 1299]}}, "density_of_states": {"bin_width_cm-1": 100, "percent_of_modes": [10, 14, 16, 16, 7, 8, 2, 2, 2, 4, 8, 8, 2, 0], "percent_imaginary": "<0.1"}, "mean_frequency_cm-1": null, "zero_point_energy_meV_per_atom": null, "vibrational_entropy_J_per_K_mol_atoms": null, "isochoric_heat_capacity_J_per_K_mol_atoms": null}, "structure": {"cell": {"a": 12.681, "b": 6.315, "c": 10.621}, "sites": [["Mo", "4c", -0.0005, 0.25, 0.2231], ["Mo", "4c", 0.2498, 0.25, 0.4778], ["P", "4c", 0.0306, 0.25, 0.6883], ["P", "4c", 0.3436, 0.25, 0.9861], ["O", "4c", 0.046, 0.25, 0.0758], ["O", "4c", 0.107, 0.25, 0.5806], ["O", "4c", 0.112, 0.25, 0.3145], ["O", "4c", 0.3299, 0.25, 0.6019], ["O", "4c", 0.3363, 0.25, 0.3516], ["O", "4c", 0.4101, 0.25, 0.1006], ["O", "4c", 0.414, 0.25, 0.8633], ["O", "8d", 0.037, 0.0547, 0.7719], ["O", "8d", 0.2265, 0.5558, 0.4703]], "relaxed_in": "r²SCAN", "starting_structure": "a measured one from the Crystallography Open Database"}, "ground_state": {"method": "r²SCAN", "program": "our DFT code", "energy_above_hull_meV_per_atom": 17, "magnetic_order": "none"}, "notes_on_the_results": {"notes": ["The force constants are from frozen waves at 8 distinct wavevectors, on a superlattice that is at least 12 Å across. One more wave was calculated, where the interpolation was imaginary.", "It isn't settled whether any mode is imaginary. The lowest calculated mode is 8i cm⁻¹ at q = (0, 0, 1/4). That mode's stiffness is within the calculation's noise of zero. It has 63% of its kinetic energy on O and 29% on Mo, and moves the atoms mostly along b. O moves furthest.", "The sums over the modes don't count as values, since they need every mode to be real, which is in doubt. With every imaginary mode taken as a real one of the same size, the sums over the zone give a mean frequency of 488 cm⁻¹, a zero-point energy of 90.8 meV per atom, and at 298 K an entropy of 18.0 and a heat capacity of 16.4 J/(K·mol of atoms). The lowest gap in the spectrum runs from 251 to 262 cm⁻¹.", "The dispersion's lines are in the reciprocal axes of the conventional cell, and run from Γ up to the wave that doubles the primitive cell. A point with * is interpolated, which is least sure for the lowest branches, and can make a real mode imaginary. At ζ = 0 the longitudinal modes have their shift for that direction. A mode with * that lies below the lowest calculated one may be the interpolation's own error. Here the interpolation may well make the lowest modes too soft. Only the lowest and the highest modes are listed, and … stands for the rest.", "The remaining notes are on the crystal's structure and ground state.", "The crystal lies 17 meV per atom above another structure of this formula, one built by analogy with a form of W₂P₂O₁₁, in space group Pnma too but with its atoms arranged differently."]}, "run_times": {"this_property": ["Our DFT code, r²SCAN single point, 263 runs: from 25 s (60 atoms, 32 k-points) to 6.8 min (240 atoms, 15 k-points) on 16 vCPUs (AMD EPYC), summing to 7.1 h.", "Our DFT code, r²SCAN DFPT permittivity and Born charges with their ground state (60 atoms, 12 k-points, further k-points of its own for the field's response): 41 s on 16 vCPUs (AMD EPYC).", "phonopy, phonon spectrum and thermal properties from given force constants (60 atoms): 48 s on 4 vCPUs (Intel Xeon).", "phonopy, phonon density of states from given force constants (60 atoms): 4 s on 4 vCPUs (Intel Xeon).", "phonopy, phonon dispersion from given force constants (60 atoms): 4 s on 4 vCPUs (Intel Xeon).", "Together these used 113 vCPU-hours."]}}